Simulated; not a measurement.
{"formula": "CaTiSiO5", "space_group": "C2/c", "property": "relaxed structure and ground state", "method": {"name": "optB88-vdW", "program": "VASP 6.6.1", "in_general": "The crystal is relaxed with density functional theory in VASP, a plane-wave PAW code, using optB88-vdW, a nonlocal van der Waals functional, with spin. DFT starts from a learned potential's guess (PET-MAD or PET-OMat) where that lies near the starting structure, and from the starting structure too where the guess goes far. A few collinear magnetic orders are tried wherever a moment survives, and the relaxation keeps the starting symmetry unless such an order lowers it. All this is at 0 K, for perfectly ordered crystals, without zero-point energy, spin–orbit coupling or a Hubbard U. VASP gives the energies, forces and stresses, and our own optimiser moves the atoms and the cell, with the stress corrected for the finite cutoff."}, "structure": {"cell": {"a": 6.586, "b": 8.741, "c": 7.057, "beta": 113.75}, "sites": [["Ca", "4e", 0, 0.3296, 0.25], ["Ti", "4a", 0, 0, 0], ["Si", "4e", 0, 0.6808, 0.25], ["O", "4e", 0, 0.0708, 0.25], ["O", "8f", 0.1029, 0.2126, 0.6169], ["O", "8f", 0.1848, 0.4359, 0.9124]], "relaxed_in": "optB88-vdW", "starting_structure": "a calculated one from the Materials Project", "before_relaxation": {"space_group": "C2/c", "cell": {"a": 6.637, "b": 8.791, "c": 7.118, "beta": 113.81}, "sites": [["Ca", "4e", 0, 0.3293, 0.25], ["Ti", "4a", 0, 0, 0], ["Si", "4e", 0, 0.6809, 0.25], ["O", "4e", 0, 0.0692, 0.25], ["O", "8f", 0.1004, 0.2129, 0.6161], ["O", "8f", 0.1856, 0.4358, 0.9088]]}}, "values": {"volume_Å3_per_atom": 11.62, "density_g_per_cm3": 3.5, "formation_energy_eV_per_atom": -3.314, "band_gap_eV": 3.01, "least_direct_gap_eV": 3.1, "magnetic_order": "none"}, "measured": ["Measured at 298 K, in space group P2_1/c: a = 6.562 Å, b = 8.714 Å, c = 7.068 Å and β = 113.82° (Taylor and Brown, American Mineralogist 61, 435, 1976; COD 9000509). The relaxed volume is 0.6% larger. The relaxed crystal is more symmetric than the measured one: its cell's shape differs by strains of up to 0.3%, and its atoms are displaced by up to 0.10 Å. The measured crystal has twice as many atoms in its primitive cell."], "notes_on_the_results": {"notes": ["Relaxed CaTiSiO₅: space group C2/c, 16 atoms in the primitive cell, 11.62 Å³ per atom, 3.50 g/cm³", "Neighbours: Ca has 9 O (7 at 2.26 to 2.61 and 2 at 3.22 Å) and 1 Si at 3.07 Å [2 more O at 3.60 Å]. Ti has 6 O (2 at 1.87, 2 at 1.99 and 2 at 2.04 Å) [TiO₆ octahedron]. Si has 4 O at 1.65 Å [SiO₄ tetrahedron, angles 103 to 113°]. O1 has 2 Ti at 1.87 Å (141° apart) and 1 Ca at 2.26 Å. O2 has 1 Si at 1.65 Å, 1 Ti at 2.04 Å (Si–O–Ti 127°) and 2 Ca at 2.42 and 2.61 Å. O3 has 1 Si at 1.65 Å, 1 Ti at 1.99 Å (Si–O–Ti 141°) and 2 Ca at 2.42 and 3.22 Å. The shortest Ti–Si distance is 3.30 Å, Ca–Ti 3.38 Å, Ti–Ti 3.53 Å, Si–Si 3.92 Å and Ca–Ca 3.98 Å.", "Formation energy: −3.314 eV per atom, from fcc Ca (space group Fm-3m), hcp Ti (space group P6_3/mmc), Si (space group Fd-3m) and O₂ molecules.", "Magnetism: no moments survive from a start with parallel spins.", "Band gap (optB88-vdW): 3.01 eV, indirect, from a point near k = (0.37, 0.04, −0.24) to Γ. The least direct gap is 3.10 eV, at a point near k = (0, 0.22, 0). Here k is in the reciprocal axes of the conventional cell."]}, "run_times": {"this_calculation": ["The learned potential PET-MAD, first guess at the structure, which DFT may not use (16 atoms): 13 s on 4 vCPUs (AMD EPYC).", "VASP, optB88-vdW single point, 2 runs (16 atoms): 50 s (30 k-points, spin-polarised, light settings) and 1.9 min (120 k-points) on 32 vCPUs.", "The learned potential PET-OMat, finite-difference Hessian to precondition DFT's relaxation (16 atoms): 12 s on 4 vCPUs (AMD EPYC).", "VASP, optB88-vdW relaxation (16 atoms, 30 k-points, 3 steps): 84 s on 32 vCPUs (Intel Xeon).", "VASP, optB88-vdW single point with band energies (16 atoms, 48 k-points, bands at 178 k-points): 2.6 min on 32 vCPUs (AMD EPYC).", "Together these used 3.6 vCPU-hours."]}}